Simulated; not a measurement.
{"formula": "SrCoGa2", "space_group": "Cmcm", "property": "orbital make-up of the electronic states", "method": {"name": "r²SCAN, with Löwdin's projections of the states", "program": "our DFT code", "known_error": "In our tests on 61 crystals, our DFT code and VASP agreed within 0.05 eV on a centre and 1 point on a share nine times in ten, but another choice of orbitals often changes a share by 10 to 60% of itself, and typically moves a centre by 0.1 eV, or by 0.3 for an early metal's d and 0.7 for a metal's p."}, "notes": ["Our DFT code projects the states on free atoms' orbitals, made orthogonal by Löwdin's method, and our own script averages over energy, so counts and shares are approximate.", "A shell's centre is the mean energy of the middle 80% of its filled states, over all its element's atoms, and its marks are the means around their 10% and 90% points. Its count includes its share of the bonds, so a formally empty shell has one too.", "Energies are from the Fermi level, and states are counted down to −12 eV, or −17 for Ga 4s and Ga 4p. A shell may have gaps between its marks, so its centre is a mean and needn't be a level. Weight in a distant band can pull a mark far out, and the centre too.", "Densities of states are of both spins, and are converged to about 5%, except beside narrow peaks and in dips. Those at the Fermi level are averaged over about 0.1 eV, so beside a steep edge they take in its tail.", "The rest of the states lies in shells that aren't named, such as most elements' outer s, or in no orbital, as between the atoms. Most metals' empty p shells aren't projected on, so their neighbours' counts and shares take in part of that weight.", "The empty d shell of Sr is projected on for the shares, and not for the counts.", "The d shell of Sr is wide enough to take in part of the neighbours' states, so its weight at the Fermi level can be too high.", "The remaining notes are on the crystal's structure and ground state.", "r²SCAN puts the magnetic metals Cr, Fe and Co too low in energy beside many of their compounds, so one that has been made can seem unstable, most of all where that element is among its competing phases.", "r²SCAN can give a metal moments that are too large, or that the real one lacks, and can choose the wrong order."], "values": {"filled_shells": {"Co 3d": {"electrons_per_atom": 7.9, "centre_eV": -2.04, "lower_mark_eV": -3.4, "upper_mark_eV": -0.7}, "Ga 4s": {"electrons_per_atom": 1.3, "centre_eV": -6.37, "lower_mark_eV": -9.1, "upper_mark_eV": -2.1}, "Ga 4p": {"electrons_per_atom": 2.5, "centre_eV": -2.72, "lower_mark_eV": -6.9, "upper_mark_eV": -0.5}}, "states_at_the_fermi_level_per_eV_per_atom": 0.52, "mean_states_per_eV_per_atom_in_ranges_from_the_fermi_level": {"−1.5 to 0 eV": 0.76, "−0.3 to 0 eV": 0.59, "0 to 0.3 eV": 0.6, "0 to 1.5 eV": 0.51}, "shares_at_the_fermi_level_percent": {"Co 3d": 41, "Ga 4p": 33, "Sr 4d": 18, "Ga 4s": 3, "the rest": 5}, "states_at_the_fermi_level_per_eV_per_atom_of_its_element": {"Sr 4d": 0.37, "Co 3d": 0.85, "Ga 4s": 0.029, "Ga 4p": 0.34}}, "structure": {"cell": {"a": 4.013, "b": 11.437, "c": 7.172}, "sites": [["Sr", "4c", 0, 0.0495, 0.25], ["Co", "4c", 0, 0.7736, 0.25], ["Ga", "8f", 0, 0.3223, 0.0609]], "relaxed_in": "r²SCAN", "starting_structure": "a guess, made by putting other elements into a known structure and scaling its cell"}, "ground_state": {"method": "r²SCAN", "program": "our DFT code", "energy_above_hull_meV_per_atom": 169, "magnetic_order": "antiferromagnetic"}, "notes_on_the_results": {"notes": ["Within 1.5 eV of the Fermi level the density of states, per eV and atom and averaged over about 0.1 eV, is highest (1.25) at the lower end of that range. Within 1.5 eV of the Fermi level it is lowest (0.33) at +1.35 eV."]}, "run_times": {"this_property": ["Our DFT code, r²SCAN single point with density of states, 2 runs (8 atoms, 405 k-points, 2,601-point k-mesh for the density of states, spin-polarised): 3.9 to 4.1 min each on 16 vCPUs (AMD EPYC).", "Of these, the runs added for the analysis of the shells (methods run: r²SCAN) used 62 vCPU-minutes.", "Of these, the runs added for the analysis of the Fermi level (methods run: r²SCAN) used 66 vCPU-minutes.", "A calculation may also rest on runs that weren't added for it."]}}